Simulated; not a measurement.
{"formula": "AgAlSe2", "space_group": "I-42d", "property": "relaxed structure and ground state", "method": {"name": "AM05", "program": "VASP 6.6.1", "in_general": "The crystal is relaxed with density functional theory in VASP, a plane-wave PAW code, using AM05, a GGA functional, with spin. DFT starts from a learned potential's guess (PET-MAD or PET-OMat) where that lies near the starting structure, and from the starting structure too where the guess goes far. A few collinear magnetic orders are tried wherever a moment survives, and the relaxation keeps the starting symmetry unless such an order lowers it. All this is at 0 K, for perfectly ordered crystals, without zero-point energy, spin–orbit coupling, a Hubbard U or long-range dispersion forces. VASP gives the energies, forces and stresses, and our own optimiser moves the atoms and the cell, with the stress corrected for the finite cutoff."}, "values": {"volume_Å3_per_atom": 24.3, "density_g_per_cm3": 5.0, "formation_energy_eV_per_atom": -0.561, "band_gap_eV": 1.14, "least_direct_gap_eV": 1.14, "magnetic_order": "none"}, "structure": {"cell": {"a": 5.929, "c": 11.058}, "sites": [["Ag", "4a", 0, 0, 0], ["Al", "4b", 0, 0, 0.5], ["Se", "8d", 0.2809, 0.25, 0.125]], "relaxed_in": "AM05", "starting_structure": "a measured one from the Crystallography Open Database", "before_relaxation": {"space_group": "I-42d", "cell": {"a": 5.956, "c": 10.75}, "sites": [["Ag", "4a", 0, 0, 0], ["Al", "4b", 0, 0, 0.5], ["Se", "8d", 0.27, 0.25, 0.125]]}}, "measured": ["Measured at an unlisted temperature: a = 5.956 Å and c = 10.750 Å (Hahn et al., Zeitschrift für anorganische und allgemeine Chemie, 1953; COD 1509160). The relaxed volume is 1.9% larger. In the measured cell, the relaxed fractional coordinates put every atom within 0.07 Å of its measured place."], "notes_on_the_results": {"notes": ["Relaxed AgAlSe₂: space group I-42d, 8 atoms in the primitive cell, 24.30 Å³ per atom, 5.00 g/cm³", "Neighbours: Ag has 4 Se at 2.62 Å [AgSe₄ tetrahedron, angles 106 to 116°]. Al has 4 Se at 2.41 Å [AlSe₄ tetrahedron]. Se has 2 Al at 2.41 Å and 2 Ag at 2.62 Å.", "Formation energy: −0.561 eV per atom, from fcc Ag (space group Fm-3m), fcc Al (space group Fm-3m) and trigonal Se (space group P3_121).", "Magnetism: no moments survive from a start with parallel spins.", "Band gap (AM05): 1.14 eV, direct, at Γ."]}, "run_times": {"this_calculation": ["VASP, AM05 single point, 2 runs (8 atoms): 20 s (3×3×3 k-mesh, spin-polarised, light settings) and 51 s (5×5×5 k-mesh) on 16 vCPUs (AMD EPYC).", "The learned potential PET-OMat, finite-difference Hessian to precondition DFT's relaxation (8 atoms): 17 s on 4 vCPUs (Intel Xeon).", "VASP, AM05 relaxation (8 atoms, 3×3×3 k-mesh, 4 steps): 71 s on 16 vCPUs (AMD EPYC).", "VASP, AM05 single point with band energies (8 atoms, 75 k-points, bands at 52 k-points): 57 s on 16 vCPUs (AMD EPYC).", "Together these used 54 vCPU-minutes."]}}